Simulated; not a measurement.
{"formula": "La2Pd2Pt", "space_group": "Immm", "property": "optical response and colour of a metal", "method": {"name": "r²SCAN", "program": "dft", "known_error": "In our tests on 21 metals, its reflectance near 633 nm missed the measured one by 4 percentage points in the median, but by 19 to 28 in copper, TiN and AuAl₂, and in an earlier test by 38 in VN."}, "notes": ["The spectrum is that of independent particles, without local fields or spin–orbit coupling. The free electrons' damping isn't calculated, but taken as 0.1 eV. The transitions between bands are smeared by 0.1 eV, and their lifetimes, which would smooth peaks and dips, are left out.", "A reflectance is a flat surface's at normal incidence, and the colour is that of its mirror reflection in daylight. They and ε are means over polarisations. The film is free-standing and has that mean ε, and the sunlight is AM1.5G. The sphere is far smaller than the wavelength, and a value for a range is a mean over photon energy. The dip is the lowest clear local minimum from 390 to 750 nm, and its place is only rough.", "r²SCAN misplaces the f levels of La, so the transitions from or to them are unreliable.", "The lowest plasmon is taken as the first energy at which ε₁ rises through zero with an ε₂ under 2, or under 5 if that zero is sharp. The strongest peak of energy loss can lie far higher. Over 8 eV ε₁ often grazes zero, so the plasmon can be many eV wide, and another zero could have counted. Its energy hasn't been tested against measurement."], "structure": {"cell": {"a": 4.192, "b": 6.795, "c": 8.065}, "sites": [["La", "4i", 0, 0, 0.2685], ["Pd", "4g", 0, 0.2992, 0], ["Pt", "2b", 0, 0.5, 0.5]], "relaxed_in": "r²SCAN", "starting_structure": "a calculated one from the Alexandria database"}, "values": {"unscreened_plasma_energy_of_free_electrons_eV": 4.05, "least_unscreened_plasma_energy_over_polarisations_eV": 3.67, "polarisation_of_plasmon_and_onset": "along a", "lowest_plasmon_eV": 10.98, "interband_onset_eV": null, "reflectance_percent": {"450 nm": 40, "550 nm": 42, "633 nm": 47, "650 nm": 47}, "permittivity_at_633_nm": {"ε1": 1.9, "ε2": 14}, "dip_in_reflectance": {"wavelength_nm": 470, "reflectance_percent": 40}, "interband_ε2": {"0.5 eV": 52, "0.75 eV": 23, "1 eV": 19, "1.25 eV": 19, "1.5 eV": 18, "2 eV": 14, "3 eV": 14, "5 eV": 9.3}, "colour_CIELAB": {"L*": 71, "a*": 2, "b*": 2, "C*": 3}, "sunlight_absorbed_by_an_opaque_piece_percent": 49, "daylight_through_a_10_nm_film_percent": 34, "width_of_hyperbolic_range_eV": 0.0, "absorption_of_a_small_sphere_in_water_um2_per_um3": {"400 to 700 nm": 15, "700 to 1350 nm": 7.1}, "mean_interband_ε2_from_800_to_2500_nm": 23}, "ground_state": {"method": "r²SCAN", "program": "dft", "energy_above_hull_meV_per_atom": 76, "magnetic_order": "none"}, "notes_on_the_results": {"notes": ["The free electrons' plasma energy is 4.05 eV (4.4 along a, 4.1 along b and 3.7 along c). The plasmon is given for light polarised along a, where the crystal conducts best. That polarisation's ε₁ first rises through zero at 2.01 eV, but with an ε₂ of 11 that is too damped to count as a plasmon. The lowest zero that is sharp, or has little loss, is the plasmon at 10.98 eV.", "Up to 8 eV, the mean ε₂ of the transitions between bands has a local peak of 14 at 3.1 eV. For light polarised along a, the ε₂ of the transitions between bands is already over 1 at 0.3 eV, the lowest energy that is looked at, so no onset is given. A clear window, in which it stays under 1 just above the plasmon, is looked for only where the plasmon lies under 5 eV.", "At 633 nm, by axis, ε is −0.93 + 12i along a, 0.86 + 15i along b and 5.7 + 16i along c. Depending on the polarisation, it reflects 47% along a, 48% along b and 45% along c, a contrast of 3 points.", "The absorption of a small sphere of it in water has no strong, clear peak between 0.5 and 5 eV, but rises to 60 μm² per μm³ by 5 eV. The sphere's plasmon needs ε₁ near −3.5 and a small ε₂.", "From 0.96 eV to 2.01 eV, ε₁ is negative for one polarisation and positive for another, and that is the widest of several such stretches. But to count as hyperbolic it has to be larger in size than ε₂ in both, and no such range is 0.05 eV wide. Within that stretch it comes nearest at 1.19 eV, where ε is −9.9 + 24i along a, 6.8 + 21i along b and 2.6 + 17i along c."]}, "run_times": {"this_property": ["r²SCAN single point with independent-particle optics (5 atoms, 576 k-points, 288-point k-mesh for the optics, 111 bands, k·p interpolation between the k-points): 58 s on 4 vCPUs (AMD EPYC)."]}}